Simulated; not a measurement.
{"formula": "MoO3", "space_group": "Pc", "property": "surface energy and band edges", "of": {"face": "(1 0 -2)", "terminations": ["O, with O at 0.28 Å and Mo at 1.04 Å beneath it as cut", "O, with Mo at 0.98 Å beneath it as cut"]}, "method": {"name": "r²SCAN on a slab", "program": "dft"}, "notes": ["The cut breaks 12.0 Mo–O (2.14 to 2.15 Å) bonds per nm², for the two new faces together.", "The slab's two sides differ, so its energy and stress are their means, and any pair of numbers is in the order of the terminations.", "The slab is bare and stoichiometric. A learned potential (PET-OMat) chose its cut.", "The remaining notes are on the crystal's structure and ground state.", "The gap in r²SCAN is typically 20 to 30% too narrow, by our tests."], "caution": "Some of these results are doubtful; see the notes after them.", "structure": {"cell": {"a": 5.341, "b": 5.375, "c": 9.215, "beta": 124.83}, "sites": [["Mo", "2a", 0, 0.2418, 0], ["Mo", "2a", 0.4997, 0.2448, 0.4857], ["O", "2a", 0.2611, 0.4668, 0.4858], ["O", "2a", 0.3242, 0.0316, 0.9849], ["O", "2a", 0.3841, 0.2579, 0.264], ["O", "2a", 0.7641, 0.2426, 0.7688], ["O", "2a", 0.8202, 0.4669, 0.0487], ["O", "2a", 0.8862, 0.0355, 0.5488]], "relaxed_in": "r²SCAN", "starting_structure": "a calculated one from the Materials Project", "slab": {"atoms": 80, "thickness_A": 21.7, "surface_cell": {"a": 5.38, "b": 9.3, "gamma": 90.0}}}, "values": {"mean_surface_energy_J_per_m2": null, "ionisation_energy_eV": null, "electron_affinity_eV": null}, "ground_state": {"method": "r²SCAN", "program": "dft", "energy_above_hull_meV_per_atom": 15, "magnetic_order": "none"}, "notes_on_the_results": {"notes": ["As cut, the slab has an electric field inside, from a polar cut or from charge that passes between its sides, and it wasn't relaxed. Another termination of this face needn't have one. Such a field tilts a slab's levels, and makes its energy depend on its thickness. So its figures are unreliable, and none is given as a value.", "The remaining notes are on the crystal's structure and ground state.", "The crystal's relaxation began in space group P1 with 16 atoms in the primitive cell, and ended within 0.03 Å of the higher symmetry of space group Pc.", "The crystal lies 15 meV per atom above another structure of this formula, one from the Materials Project in space group P2_1/c."], "on_the_method": {"known_error": "None applies, since it gives no value."}}, "run_times": {"this_property": ["The learned potential PET-OMat, first guess at the structure, which DFT may not use (16 atoms): 13 s on 4 vCPUs (AMD EPYC).", "The learned potential PET-OMat, screening and relaxations of candidate slabs, 6 runs (at most 128 atoms): from 4.4 min (1 face) to 17 min (14 faces) on 16 vCPUs (AMD EPYC), summing to 43 min.", "r²SCAN relaxation in a fixed cell, 6 runs (cell with vacuum): from 38 s (32 atoms, 9 k-points, 16 steps) to 98 s (96 atoms, 6 k-points, 10 steps) on 16 vCPUs (AMD EPYC), summing to 7.3 min.", "r²SCAN single point, 23 runs: from 9 s (32 atoms, 30 k-points) to 5.1 min (96 atoms, 66 k-points, cell with vacuum) on 16 vCPUs (AMD EPYC), summing to 30 min.", "r²SCAN single point, 4 runs: from 14 s (16 atoms, 60 k-points) to 21 s (32 atoms, 6 k-points, cell with vacuum) on 4 vCPUs (AMD EPYC), summing to 65 s.", "r²SCAN single point with band energies, 3 runs (cell with vacuum): from 50 s (48 atoms, 12 k-points, bands at 29 k-points) to 93 s (96 atoms, 6 k-points, bands at 17 k-points) on 16 vCPUs (AMD EPYC), summing to 3.9 min.", "r²SCAN single point with band energies, 2 runs (16 atoms, bands at 1 k-point): 10 s (32 k-points) and 14 s (48 k-points) on 4 vCPUs (AMD EPYC).", "HSE06 single point with band energies (16 atoms, 48 k-points, bands at 5 k-points): 31 s on 16 vCPUs (AMD EPYC).", "HSE06 single point, 3 runs (cell with vacuum): from 48 s (32 atoms, 6 k-points) to 1.7 min (64 atoms, 4 k-points) on 16 vCPUs (AMD EPYC), summing to 4.0 min.", "Together these used 24 vCPU-hours.", "These runs were for 7 cuts of its faces together."]}}